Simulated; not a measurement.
{"formula": "GeSe", "space_group": "Pnma", "property": "relaxed structure and ground state", "method": {"name": "OFR2", "program": "VASP 6.6.1", "in_general": "The crystal is relaxed with density functional theory in VASP, a plane-wave PAW code, using OFR2, a meta-GGA functional that takes the density's Laplacian in place of the orbitals' kinetic energy, with spin. DFT starts from a learned potential's guess (PET-MAD or PET-OMat) where that lies near the starting structure, and from the starting structure too where the guess goes far. A few collinear magnetic orders are tried wherever a moment survives, and the relaxation keeps the starting symmetry unless such an order lowers it. All this is at 0 K, for perfectly ordered crystals, without zero-point energy, spin–orbit coupling, a Hubbard U or long-range dispersion forces. VASP gives the energies, forces and stresses, and our own optimiser moves the atoms and the cell, with the stress corrected for the finite cutoff. In our tests 14 of 17 magnets with up to four atoms gave a result, for 4 to 38 core-hours each, and most larger ones hadn't after three hours on 16 CPUs. Its stress missed its energy's slope by enough to move the volumes of elemental H, Mn and Fe by 4 to 5%, and its forces on Zr were noisy by up to 0.08 eV/Å. Two elements that it doesn't take here converged in it to energies that seem too low by over 0.1 eV per atom, and a compound could do the same.", "caveats": ["In our tests this functional took one or more elements, which it isn't run on, to energies that seem too low by over 0.1 eV per atom. A compound could do the same."]}, "structure": {"cell": {"a": 10.833, "b": 3.788, "c": 4.501}, "sites": [["Ge", "4c", 0.1216, 0.25, 0.1187], ["Se", "4c", 0.3523, 0.25, 0.9949]], "relaxed_in": "OFR2", "starting_structure": "a measured one from the Crystallography Open Database", "before_relaxation": {"space_group": "Pnma", "cell": {"a": 10.79, "b": 3.82, "c": 4.38}, "sites": [["Ge", "4c", 0.121, 0.25, 0.106], ["Se", "4c", 0.352, 0.25, 0.997]]}}, "values": {"volume_Å3_per_atom": 23.09, "density_g_per_cm3": 5.45, "formation_energy_eV_per_atom": -0.188, "band_gap_eV": 0.9, "least_direct_gap_eV": 0.9, "magnetic_order": "none"}, "measured": ["Measured at an unlisted temperature: a = 10.790 Å, b = 3.820 Å and c = 4.380 Å (Okazaki, Journal of the Physical Society of Japan 13, 1151, 1958; COD 1528768). The relaxed volume is 2.3% larger. In the measured cell, the relaxed fractional coordinates put every atom within 0.06 Å of its measured place."], "notes_on_the_results": {"notes": ["Relaxed GeSe: space group Pnma, 8 atoms in the primitive cell, 23.09 Å³ per atom, 5.45 g/cm³", "Neighbours: Ge has 3 Se at 2.56 Å [GeSe₃ trigonal pyramid]. Se has 3 Ge at 2.56 Å. The shortest Ge–Ge distance is 3.42 Å.", "The strongest bonds, judged by their lengths, form layers, and the shortest contact between those is Ge–Se at 3.40 Å.", "Formation energy: −0.188 eV per atom, from Ge (space group Fd-3m) and trigonal Se (space group P3_121).", "Magnetism: no moments survive from a start with parallel spins.", "Band gap (OFR2): 0.90 eV, direct, at Γ. The valence bands are as high at a point near k = (0, 0, 0.32), to within 0.01 eV. Here k is in the reciprocal axes of the conventional cell."]}, "run_times": {"this_calculation": ["VASP, OFR2 single point (8 atoms, 24 k-points, spin-polarised, light settings): 1.8 min on 4 vCPUs (AMD EPYC).", "The learned potential PET-OMat, finite-difference Hessian to precondition DFT's relaxation, 2 runs (8 atoms): 10 to 16 s each on 4 vCPUs (Intel Xeon).", "VASP, OFR2 relaxation, 2 runs (8 atoms): 3.1 min (60 k-points, 6 steps) and 3.4 min (120 k-points, 4 steps) on 16 vCPUs (Intel Xeon).", "VASP, OFR2 single point with band energies (8 atoms, 120 k-points, bands at 190 k-points): 3.9 min on 16 vCPUs (AMD EPYC).", "Together these used 2.9 vCPU-hours."]}}